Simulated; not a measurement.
{"formula": "CuCr2O6", "space_group": "P-1", "property": "surface energy and band edges", "of": {"face": "(0 1 1)", "termination": "O, with Cr at 1.56 Å beneath it as cut"}, "method": {"name": "r²SCAN on a slab", "program": "dft"}, "notes": ["The cut isn't flat, but goes round some atoms.", "The cut breaks 7.6 Cu–O (1.93 Å) bonds per nm², for the two new faces together.", "The slab is bare and stoichiometric. A learned potential (PET-OMat) chose its cut and starting positions, from which r²SCAN relaxed it.", "The remaining notes are on the crystal's structure and ground state.", "r²SCAN binds monovalent Cu in oxides too weakly against divalent Cu and the metal, by about 0.1 eV for each Cu atom in our test against measurement. So it makes Cu₂O unstable against CuO and Cu, though the real one is stable.", "r²SCAN can choose the wrong magnetic order, or give one to a crystal that really has none."], "caution": "Some of these results are doubtful; see the notes after them.", "values": {"surface_energy_J_per_m2": null, "ionisation_energy_eV": null, "electron_affinity_eV": null}, "structure": {"cell": {"a": 3.644, "b": 4.985, "c": 6.405, "alpha": 78.31, "beta": 86.55, "gamma": 73.79}, "sites": [["Cu", "1a", 0, 0, 0], ["Cr", "2i", 0.2134, 0.5282, 0.6789], ["O", "2i", 0.096, 0.8351, 0.7468], ["O", "2i", 0.2567, 0.5138, 0.3863], ["O", "2i", 0.3122, 0.2524, 0.8834]], "relaxed_in": "r²SCAN", "starting_structure": "a guess, made by putting other elements into another crystal's structure, and relaxing or resizing it with learned potentials", "slab": {"atoms": 54, "thickness_A": 12.5, "surface_cell": {"a": 7.29, "b": 7.67, "gamma": 110.1}}}, "ground_state": {"method": "r²SCAN", "program": "dft", "energy_above_hull_meV_per_atom": 72, "magnetic_order": "ferrimagnetic", "kind_of_order_is_decided_in_this_method": false}, "notes_on_the_results": {"notes": ["More than 3.5 Å below the face, neighbouring atoms move 0.6 Å against each other as the slab relaxes, so it may no longer be a piece of this crystal. So its figures are unreliable, and none is given as a value.", "In r²SCAN+U (U = 1 eV on Cr) the crystal has a gap of 0.39 eV. Here it's relaxed and cut without the U, which our slabs keep only for closed shells, or for magnets with a clear gap. The slab's d or f electrons may still have settled in other orbitals than the crystal's, which isn't checked directly.", "The remaining notes are on the crystal's structure and ground state.", "The magnetic order is undecided, since the lowest states are too close to rank with confidence.", "The gap depends on the order: in r²SCAN and on the same k-points, another state, with opposed spins and no net moment, has a gap that is 0.20 eV wider.", "Without a U, the gap in r²SCAN of a compound with moments on an open d shell can be several times too narrow."], "on_the_method": {"known_error": "None applies, since it gives no value."}}, "run_times": {"this_property": ["The learned potential PET-OMat, first guess at the structure, which DFT may not use (9 atoms): 7 s on 4 vCPUs (AMD EPYC).", "The learned potential PET-OMat, screening and relaxations of candidate slabs, 3 runs (at most 96 atoms): from 80 s (1 face) to 6.3 min (15 faces) on 16 vCPUs (AMD EPYC), summing to 9.5 min.", "r²SCAN relaxation in a fixed cell, 8 runs (spin-polarised, cell with vacuum): from 58 s (27 atoms, 21 k-points, 8 steps) to 8.3 min (90 atoms, 30 k-points, 7 steps) on 16 vCPUs (Intel Xeon), summing to 38 min.", "r²SCAN single point, 10 runs (spin-polarised): from 20 s (27 atoms, 18 k-points, cell with vacuum) to 14 min (90 atoms, 72 k-points, cell with vacuum) on 16 vCPUs (Intel Xeon), summing to 40 min.", "HSE06 single point with band energies (9 atoms, 72 k-points, bands at 4 k-points, spin-polarised): 33 s on 16 vCPUs (Intel Xeon).", "r²SCAN single point with band energies, 2 runs (9 atoms, bands at 1 k-point, spin-polarised): 23 s (72 k-points) and 35 s (160 k-points) on 4 vCPUs (Intel Xeon).", "HSE06 single point, 2 runs (spin-polarised, cell with vacuum): 6.7 min (27 atoms, 18 k-points) and 16 min (54 atoms, 12 k-points) on 16 vCPUs (Intel Xeon).", "Together these used 30 vCPU-hours.", "These runs were for 3 cuts of its faces together."]}}